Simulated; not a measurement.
{"title": "Bi dissolved in TiSi", "series": ["Bi in silicides, on a metal's site", "Bi in silicides, on a non-metal's site", "Guests in TiSi, on the Si site", "Guests in TiSi, on the Ti site"], "method": "Plane-wave PAW DFT in our DFT code, in a neutral periodic cell of the ideal crystal, of fixed size, at 0 K, with no zero-point energy or spin–orbit coupling. The learned potential PET-MAD-S 1.6 proposed starting structures, and gives none of the values. r²SCAN relaxed them with quicker settings: a 2×2×2 k-mesh, a smearing of 0.2 eV, coarser grids, larger cores for a host's late metals, and plane waves that fade out around 390 eV. r²SCAN's energies are single points at those structures, on a 6×6×5 mesh (interpolated from a coarser one) with that cutoff at 390 eV and a search for lower electronic and magnetic states, and are extrapolated from a smearing of 0.1 eV to none. PBEsol, RPBE and optB86b-vdW gave single points on the coarse mesh, with spin only where r²SCAN has moments and with those structures stretched to each one's own lattice, and take r²SCAN's correction for the mesh.", "definitions": "A solution energy is that of putting one guest atom in the crystal, and is positive where that costs energy. The guest comes from rhombohedral Bi. A removed host atom goes to a reservoir at either of two limits. Each is where the host meets that pure element (hexagonal close-packed Ti; diamond-cubic Si) or, if that comes first, where the other element's vacancies cost nothing. Each method has its own limits, which are named as in r²SCAN. These are outer bounds, which ignore antisites, the host's other compounds and any that the guest would form. A relaxation volume is by how much the defect would swell the crystal at a fixed shape (which the bulk modulus also assumes), from the cell's pressure. The strain energy is roughly what that swelling would take off the solution energy, and hasn't been taken off. A route's highest saddle includes the making of any vacancy, and so is its activation energy in equilibrium, along its easiest direction. Routes and sites that aren't listed aren't compared, and may be lower.", "known_errors": "These solution energies haven't been checked against measurements. In compounds, activation energies were on average 51% off the measured ones, and 9 of 10 were too high. That misses our mark for the values. In tests, a final mesh 1.6 times as dense moved 9 solution energies by 0.03 eV on average (0.9% of their size, and 0.06 eV at most). Cells of twice the size moved 15 solution energies by 0.05 eV on average (1.4% of their size, and 0.19 eV at most). VASP in our DFT code's place moved 9 solution energies by 0.01 eV on average (0.3% of their size, and 0.03 eV at most).", "doubts": ["Some of these results are doubtful; see the notes after them."], "host": {"name": "TiSi", "structure": "FeB type", "space_group": "Pnma (62)", "r²SCAN lattice constants, Å": [6.507, 3.631, 4.99], "r²SCAN bulk modulus, GPa": 155, "supercell": "96 sites, at least 11.91 Å from their images", "formation energy, eV per atom": {"r²SCAN": -0.81, "PBEsol": -0.85, "RPBE": -0.74, "optB86b-vdW": -0.77}, "r²SCAN mean Bader charges, e": {"Ti": 1.26, "Si": -1.26}, "r²SCAN chemical potentials, in eV from the pure elements'": {"Ti-rich": {"Ti": 0.0, "Si": -1.61}, "Si-rich": {"Ti": -1.61, "Si": 0.0}}}, "sites": {"on the Ti site": {"solution energy, eV": {"against pure Ti": {"r²SCAN": 6.15, "PBEsol": 5.62, "RPBE": 5.47, "optB86b-vdW": 5.59}, "Ti-rich": {"r²SCAN": 6.15, "PBEsol": 5.62, "RPBE": 5.47, "optB86b-vdW": 5.59}, "Si-rich": {"r²SCAN": 4.54, "PBEsol": 3.91, "RPBE": 3.99, "optB86b-vdW": 4.04}}, "agreement": "r²SCAN, PBEsol, RPBE and optB86b-vdW put its value against pure Ti from 5.47 to 6.15 eV, a spread of 11% of r²SCAN's value.", "in r²SCAN": {"guest's nearest atoms' distances, Å": {"Si": [2.61, 2.73, 2.74, 2.81, 2.81, 2.93, 2.96], "Ti": [3.05, 3.05, 3.15, 3.15]}, "guest's Bader charge, e": 0.22, "guest's Bader volume, Å³": 20.6, "guest's moment, μB": 0.0, "relaxation volume, Å³": 17.3, "those distances in the perfect crystal, Å": {"Si": [2.56, 2.57, 2.57, 2.57, 2.57, 2.72, 2.76], "Ti": [3.19, 3.19, 3.23, 3.23, 3.23, 3.23]}, "guest's distance from the site, Å": 0.24, "largest move of a host atom, Å": 0.28, "strain energy of the fixed cell, eV": 0.1, "atoms around the guest (x y z from it, Å)": "Si -0.80 0.00 -2.48; Si -1.38 -1.89 1.40; Si -1.38 1.90 1.40; Si 2.08 -1.86 0.27; Si 2.08 1.87 0.27; Si 2.67 0.00 -1.21; Si -0.78 0.00 2.86; Ti -2.17 -1.82 -1.12; Ti -2.17 1.83 -1.12; Ti 1.13 -1.80 -2.32; Ti 1.13 1.81 -2.32; Ti 1.08 -1.83 2.68; Ti 1.08 1.84 2.68; Ti -3.16 0.00 1.42"}}, "on the Si site": {"solution energy, eV": {"against pure Si": {"r²SCAN": 3.44, "PBEsol": 3.32, "RPBE": 3.37, "optB86b-vdW": 3.25}, "Ti-rich": {"r²SCAN": 1.83, "PBEsol": 1.61, "RPBE": 1.89, "optB86b-vdW": 1.7}, "Si-rich": {"r²SCAN": 3.44, "PBEsol": 3.32, "RPBE": 3.37, "optB86b-vdW": 3.25}}, "agreement": "r²SCAN, PBEsol, RPBE and optB86b-vdW put its value against pure Si from 3.25 to 3.44 eV, a spread of 6% of r²SCAN's value.", "in r²SCAN": {"guest's nearest atoms' distances, Å": {"Ti": [2.64, 2.7, 2.7, 2.71, 2.71, 2.88, 2.93], "Si": [2.65, 2.65, 3.33]}, "guest's Bader charge, e": -0.99, "guest's Bader volume, Å³": 24.3, "guest's moment, μB": 0.0, "relaxation volume, Å³": 14.5, "those distances in the perfect crystal, Å": {"Si": [2.39, 2.39], "Ti": [2.56, 2.57, 2.57, 2.57, 2.57, 2.72, 2.76]}, "guest's distance from the site, Å": 0.17, "largest move of a host atom, Å": 0.25, "strain energy of the fixed cell, eV": 0.07, "atoms around the guest (x y z from it, Å)": "Ti 0.90 0.00 -2.48; Si -0.71 -1.91 1.70; Si -0.71 1.91 1.70; Ti 1.86 1.94 0.26; Ti 1.86 -1.94 0.26; Ti -1.59 -1.94 -1.02; Ti -1.59 1.94 -1.02; Ti 0.77 0.00 2.77; Ti -2.50 0.00 1.53; Si 3.20 0.00 -0.91; Si -3.33 0.00 -0.91"}}}, "compared": {"Ti-rich": {"lowest of these sites": {"r²SCAN": "Si site", "PBEsol": "Si site", "RPBE": "Si site", "optB86b-vdW": "Si site"}, "each route's highest saddle over the guest on its lowest site, or in a pair with a vacancy where that lies lower, eV": {"by Si vacancies": {"r²SCAN": 3.79, "PBEsol": 3.83, "RPBE": 3.47, "optB86b-vdW": 3.66}}, "such a pair's depth under the lowest site, with its vacancy paid for and with no clusters, eV": {"on Si sites": {"r²SCAN": 0.14, "PBEsol": -0.02, "RPBE": 0.19, "optB86b-vdW": 0.0}}}, "Si-rich": {"lowest of these sites": {"r²SCAN": "Si site", "PBEsol": "Si site", "RPBE": "Si site", "optB86b-vdW": "Si site"}, "each route's highest saddle over the guest on its lowest site, eV": {"by Si vacancies": {"r²SCAN": 5.26, "PBEsol": 5.54, "RPBE": 4.76, "optB86b-vdW": 5.2}}}}, "notes_on_the_results": {"doubts": ["The route by Si vacancies has doubts, which its own record lists."]}, "run_times": ["r²SCAN relaxation of the perfect supercell, in our DFT code (96 atoms): 67 s on 16 vCPUs (AMD EPYC).", "r²SCAN single points at the full cutoff, on the fine mesh with a search for lower electronic states, and on the coarse mesh, in our DFT code, 3 runs (96 atoms): 21 to 22 s each on one H100.", "single points in PBEsol, RPBE, optB86b-vdW, in our DFT code, 3 runs (96 atoms): 9 to 16 s each on one H100.", "relaxations of a reference crystal or molecule in each functional, in our DFT code, 8 runs (2 to 8 atoms): 5 to 53 s each on 8 vCPUs (AMD EPYC, Intel Xeon 6975P-C).", "a search for single sites' forms with the learned potential PET-MAD-S 1.6, which only proposes structures, 2 runs (96 atoms): 75 to 78 s each on 4 vCPUs (AMD EPYC).", "r²SCAN relaxations of one site, in our DFT code, 2 runs (96 atoms): 47 to 66 s each on 8 vCPUs (AMD EPYC 9755)."]}